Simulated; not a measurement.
{"formula": "CrO2", "space_group": "P4_2/mnm", "property": "relaxed structure and ground state", "method": {"name": "PBE0", "program": "dft", "in_general": "The crystal is relaxed with density functional theory in a plane-wave PAW code, using PBE0, a hybrid functional with a quarter of exact exchange, with spin. DFT starts from a learned potential's guess (PET-MAD or PET-OMat) where that lies near the starting structure, and from the starting structure too where the guess goes far. A few collinear magnetic orders are tried wherever a moment survives, and the relaxation keeps the starting symmetry unless such an order lowers it. All this is at 0 K, for perfectly ordered crystals, without zero-point energy, spin–orbit coupling, a Hubbard U or long-range dispersion forces. Here r²SCAN relaxes each crystal first and searches its magnetic orders. PBE0 then relaxes it again on a coarser k-mesh, and its energy is corrected to the usual mesh by the change that r²SCAN shows between the two. In HSE06, where we tested it, that leaves an error of about 2 meV per atom in an insulator, and up to 20 in a metal. Where both functionals give a crystal no moments and a gap of over 0.15 eV, and r²SCAN shows that the coarser mesh displaces its structure, that is corrected in the same way."}, "notes": ["PBE0 began from r²SCAN's result, and ran on a coarser k-mesh. Its energy is corrected to the usual mesh by the change that r²SCAN shows between the two, which in a metal leaves it uncertain by 5 to 20 meV per atom."], "structure": {"cell": {"a": 4.364, "c": 2.924}, "sites": [["Cr", "2a", 0, 0, 0], ["O", "4f", 0.2994, 0.2994, 0]], "relaxed_in": "PBE0", "starting_structure": "a measured one from the Crystallography Open Database", "before_relaxation": {"space_group": "P4_2/mnm", "cell": {"a": 4.421, "c": 2.917}, "sites": [["Cr", "2a", 0, 0, 0], ["O", "4f", 0.301, 0.301, 0]]}}, "values": {"volume_Å3_per_atom": 9.28, "density_g_per_cm3": 5.01, "formation_energy_eV_per_atom": -1.888, "band_gap_eV": 0.0, "magnetic_order": "ferromagnetic", "net_spin_moment_μB_per_formula_unit": 2.0, "largest_atomic_spin_moment_μB": 1.8}, "measured": ["Measured at an unlisted temperature: a = 4.421 Å and c = 2.917 Å (Baur and Khan, Acta Crystallographica B, 1971; COD 9007540). The relaxed volume is 2.3% smaller. In the measured cell, the relaxed fractional coordinates put every atom within 0.01 Å of its measured place."], "notes_on_the_results": {"notes": ["Relaxed CrO₂: space group P4_2/mnm, 6 atoms in the primitive cell, 9.28 Å³ per atom, 5.01 g/cm³", "Neighbours: Cr has 6 O (2 at 1.85 and 4 at 1.92 Å) [CrO₆ octahedron, angles 81 to 99°]. O has 3 Cr (1 at 1.85 and 2 at 1.92 Å). The shortest Cr–Cr distance is 2.92 Å.", "Formation energy: −1.888 eV per atom, from antiferromagnetic bcc Cr (space group Im-3m) and O₂ molecules.", "Magnetism: ferromagnetic, with a net moment of 2.00 μB per formula unit (μ₀M = 0.837 T). The moments within atomic spheres, whose radii are about 0.4 of each atom's shortest bond and so grow with it, are Cr 1.80, O −0.10 μB. r²SCAN searched the magnetic orders from 16 collinear starts, and its best with opposed spins was then relaxed in PBE0 too. In PBE0 that lies 24 meV per Cr above parallel spins, give or take 60 on these k-meshes, which is too little to rank them. Only one of the two has a gap, so they may differ in the state of their orbitals and not just in the coupling of their spins. In r²SCAN itself, the best order with opposed spins lies 49 meV per Cr above parallel spins.", "r²SCAN had relaxed the crystal to 9.41 Å³ per atom.", "Band gap (PBE0): none, so it is a metal. The run keeps the crystal's symmetry, so it would miss a gap that needs orbitals or charges to order."]}, "run_times": {"this_calculation": ["r²SCAN single point, 26 runs: from 3 s (6 atoms, 300 k-points, light settings) to 30 s (24 atoms, 80 k-points, spin-polarised, light settings) on 4 vCPUs, summing to 4.5 min.", "r²SCAN single point, 5 runs (spin-polarised): from 10 s (24 atoms, 390 k-points) to 37 s (24 atoms, 384 k-points) on 16 vCPUs, summing to 2.1 min.", "r²SCAN relaxation (6 atoms, 648 k-points, spin-polarised, 6 steps): 12 s on 4 vCPUs (Intel Xeon).", "r²SCAN relaxation, 5 runs (spin-polarised): from 11 s (12 atoms, 350 k-points, 9 steps) to 33 s (24 atoms, 180 k-points, 6 steps) on 16 vCPUs, summing to 1.7 min.", "r²SCAN+U single point, 27 runs: from 4 s (6 atoms, 384 k-points, spin-polarised, light settings) to 38 s (24 atoms, 100 k-points, spin-polarised, light settings) on 4 vCPUs, summing to 5.1 min.", "r²SCAN+U single point, 2 runs (spin-polarised): 13 s (24 atoms, 128 k-points, light settings) and 18 s (12 atoms, 792 k-points) on 16 vCPUs.", "r²SCAN+U search for the lowest filling of the orbitals, 2 runs (6 atoms, 54 k-points, spin-polarised, light settings): 3 to 7 s each on 4 vCPUs (Intel Xeon).", "PBE0 single point, 5 runs (spin-polarised): from 2.7 min (6 atoms, 288 k-points) to 52 min (24 atoms, 72 k-points) on 16 vCPUs, summing to 63 min.", "PBEsol+U single point, 13 runs (spin-polarised): from 5 s (6 atoms, 54 k-points) to 20 s (24 atoms, 18 k-points) on 4 vCPUs (Intel Xeon), summing to 2.1 min.", "PBEsol+U search for the lowest filling of the orbitals, 2 runs (spin-polarised, light settings): 9 s (6 atoms, 54 k-points) and 3.4 min (24 atoms, 18 k-points) on 4 vCPUs (Intel Xeon).", "PBE0 single point (24 atoms, 72 k-points, spin-polarised): 83 s on 16 vCPUs (AMD EPYC).", "PBE0 relaxation (6 atoms, 288 k-points, spin-polarised, 5 steps): 8.9 min on 16 vCPUs (Intel Xeon).", "PBE0 relaxation (24 atoms, 72 k-points, spin-polarised, 6 steps): 4.1 min on 16 vCPUs (AMD EPYC).", "Together these used 23 vCPU-hours."]}}